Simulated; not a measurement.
{"formula": "Pd5Pt6In", "space_group": "Immm", "property": "Bader charges", "method": {"name": "r²SCAN, with Bader's analysis of the density", "program": "our DFT code", "known_error": "In our tests on over 100 crystals, our DFT code's and VASP's mean charges of an element differed by 0.01 e in the median, and by about 0.3 e at most, in perchlorates, where our DFT code's match a calculation with all the electrons."}, "notes": ["Sites are numbered by element in the order of the structure's list, and are given only where an element's atoms differ by 0.05 e or more.", "A Bader charge is not an oxidation state: in a salt it's usually smaller, and in an alloy it also counts how the atoms share the space.", "Our own script averages the atoms' charges, and gives any maximum of the density on a bond between two like atoms of a non-metal or metalloid to those atoms.", "Electrons between the atoms, as in an electride, count as an atom's unless the density has a maximum there.", "The values leave out spin–orbit coupling."], "structure": {"cell": {"a": 3.92, "b": 8.009, "c": 11.776}, "sites": [["Pd", "2a", 0, 0, 0], ["Pd", "4i", 0, 0, 0.3353], ["Pd", "4j", 0.5, 0, 0.1673], ["Pt", "4h", 0, 0.2554, 0.5], ["Pt", "8l", 0, 0.2473, 0.1678], ["In", "2d", 0.5, 0, 0.5]], "relaxed_in": "r²SCAN", "starting_structure": "a calculated one from the Alexandria database"}, "values": {"mean_charges_e": {"Pd": 0.08, "Pt": -0.25, "In": 1.09}, "charges_of_unlike_sites_e": {"Pd1": 0.13, "Pd2": 0.0, "Pd3": 0.12, "Pt1": -0.28, "Pt2": -0.23}, "mean_basin_volumes_Å3": {"Pd": 14.3, "Pt": 16.8, "In": 12.9}}, "ground_state": {"method": "r²SCAN", "program": "our DFT code", "energy_above_hull_meV_per_atom": 15, "magnetic_order": "none"}, "run_times": {"this_property": ["Our DFT code, r²SCAN single point with Bader charges (12 atoms, 540 k-points): 16 s on 16 vCPUs (AMD EPYC)."]}}